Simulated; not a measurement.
{"formula": "GaN", "space_group": "P6_3mc", "property": "point defect", "of": {"defect": "Bi on Ga's site"}, "method": {"name": "DD-RSH-CAM supercell at one k-point, with the atoms relaxed from where r²SCAN left them after a search in PBEsol, and corrected for its size, with r²SCAN's changes of energy in a larger supercell of 140 atoms", "program": "VASP 6.6.1, with our DFT code for the band gap and the permittivities, and pydefect 0.10.1 for the correction", "known_error": "This sort of defect wasn't checked systematically, but donors' levels deeper than 0.1 eV were 0.4 eV from measured ones on average, and anion vacancies' 0.2 eV; those tests had no larger supercell and no relaxation in the hybrid. This method failed a later check on impurities of many sorts, though it would have passed without the cases in Ge. It missed 6 of 24 measured levels, and we allowed at most a fifth. With each missed one put at a band edge, it was off by 19% of the gap on average, and a guess of mid-gap by 28%. That leaves out 82 more, which it hadn't settled or hadn't been run for. Of the 17 in hosts other than Ge it missed 3, and was off by 14%, against that guess's 25%."}, "notes": ["Charges from +2 to 0 were calculated, in a supercell of 72 atoms whose images lie 9.5 Å apart. There, at one mean-value k-point, away from Γ, VASP relaxed eleven defect structures with PBEsol, and then, with r²SCAN, the best at each charge that the defect held. A relaxation stops, often at its first step in the second functional, once it is predicted to gain under 4 meV more in the first or 8 meV in the second, and that gain is counted. One that runs out of steps may have up to 50 meV left. The size correction (after Kumagai and Oba) uses a static permittivity of 9.6 to 10.6 by axis.", "Only the nearest neighbours are listed, so longer bonds may be left out.", "The remaining notes are on the crystal's structure and ground state.", "The gap in r²SCAN is typically 20 to 30% too narrow, by our tests."], "values": {"host_band_gap_eV": 3.63, "stable_charges": [2, 1, 0], "further_charges_may_be_stable": true, "transition_levels": [{"charges": "+2/+1", "above_valence_band_eV": 1.85, "below_conduction_band_eV": 1.78}, {"charges": "+1/0", "above_valence_band_eV": 2.58, "below_conduction_band_eV": 1.05}], "capture_of_a_carrier": {"charge_before": 1, "captures": "hole", "zero_phonon_line_eV": 1.85, "relaxation_energy_eV": 0.64, "mean_phonon_energy_meV": 71, "huang_rhys_factor": 9.1, "classical_barrier_to_nonradiative_capture_eV": 0.57, "emission_peak_if_radiative_eV": 1.21, "emission_width_at_300_K_eV": 0.54}}, "structure": {"cell": {"a": 3.183, "c": 5.183}, "sites": [["Ga", "2b", "1/3", "2/3", 0], ["N", "2b", "1/3", "2/3", 0.3768]], "relaxed_in": "r²SCAN", "starting_structure": "a calculated one from the Materials Project"}, "ground_state": {"method": "r²SCAN", "program": "our DFT code", "energy_above_hull_meV_per_atom": 0, "magnetic_order": "none"}, "notes_on_the_results": {"notes": ["VASP then relaxed the perfect cell and three of the defect's structures in DD-RSH-CAM, on the same lattice. The perfect cell's atoms hardly moved. The valence-band top is the perfect cell's highest level, moved by r²SCAN's step from its k-point to the true top, and the gap of 3.6 eV is DD-RSH-CAM's by our DFT code. DD-RSH-CAM's share of exact exchange falls from 100% at short range to 18% at long range, which is the inverse of the crystal's electronic permittivity, and is half way between at 0.3 Å.", "With r²SCAN, VASP also relaxed the states that are stable or nearly so in a larger supercell, of 140 atoms whose images lie 12.2 Å apart, and corrected them likewise. That changed their energies by −0.13 eV at +2, −0.12 eV at +1 and −0.18 eV at 0. DD-RSH-CAM wasn't run in that cell, and its energies at those charges are given the same changes.", "As the Fermi level rises through the gap, the defect's charge goes from +2 to +1, then 0. (+2/+1) lies 1.85 eV above the valence-band top and 1.78 eV below the conduction-band bottom. (+1/0) lies 2.58 eV above the valence-band top and 1.05 eV below the conduction-band bottom. No negative state was found to be stable in the gap.", "Counting from the valence-band top, the study from r²SCAN's energies, in HSE06's gap of 3.2 eV, has (+2/+1) at 1.22 eV; (+1/0) at 1.96 eV. That puts (+2/+1) 1.98 eV and (+1/0) 1.24 eV below HSE06's conduction-band bottom.", "At a charge of +2, it has 4 N at 2.08 Å, where Ga had 4 N at 1.95 Å. At a charge of +1, with one unpaired electron and 85% of the atoms' spin on four N, it has 4 N at 2.15 to 2.20 Å, where Ga had 4 N at 1.95 Å. At a charge of 0, it has 4 N at 2.23 to 2.34 Å, where Ga had 4 N at 1.95 Å.", "The defect's own relaxation in DD-RSH-CAM gained 0.03 eV at +2, 0.01 eV at +1 and 0.02 eV at 0.", "At a charge of +1 the defect can capture a hole from the valence-band top, which frees 1.85 eV. The atoms then move, by 1.1 amu^½ Å in mass-weighted distance, and give 0.64 eV to phonons, so the emission peaks at 1.21 eV. Of that relaxation, 0.18 eV is the correction for the cell's size, mostly for the ions' polarisation beyond it. The motion and its forces are only those within the cell. By the forces that set off that motion, the phonons' mean energy is 71 meV, and so the Huang–Rhys factor is 9.1. That makes the band 0.50 eV wide at half its height in the cold, and 0.54 eV at 300 K. The two states' parabolas cross 0.57 eV up, which is the classical barrier to capture without light. Any error in DD-RSH-CAM's gap passes into these energies. Stiff modes rule the phonons' mean energy, so the Huang–Rhys factor is a lower bound. This hybrid's light wasn't checked against measurement.", "Spin–orbit coupling is left out, and could move a level in the 6p shell of Bi by half an eV or more, though hardly one in its 6s shell. No run was made at a negative charge, since the search stops where PBEsol shows no level of the defect's own for more electrons, so such a state isn't ruled out.", "The functionals r²SCAN, HSE06 and DD-RSH-CAM agree that this defect can turn positive (a donor level), and that it is stable at a charge of +2, +1 and 0. A level counts here however deep it is, and needn't dope the crystal. Further charges may be stable in each. Of the levels that can be compared, (+2/+1) differs most: r²SCAN, HSE06 and DD-RSH-CAM put it 38%, 43% and 51% of the way up their gaps, and differ by 13% of the gap. These results aren't independent: each hybrid starts from r²SCAN's structures and spins and tries no other charge, and r²SCAN takes HSE06's band edges.", "Across a series of dopants on Ga's site in this crystal, r²SCAN, HSE06 and DD-RSH-CAM mostly agree on the trend of the levels that all three give as values. Among 13 dopants, 24 pairs of those levels have the same charges and lie at least 5% of the gap apart in some functional, and all three put 23 of these pairs in the same order. That leaves out any level that one of them doesn't settle, on which they may agree less. On whether a dopant can turn positive, negative, both or neither anywhere in the gap, they agree for 11 of the 13 whose stable charges all three give."]}, "run_times": {"this_property": ["Our DFT code, r²SCAN DFPT permittivity and Born charges with their ground state (4 atoms, 486 k-points, further k-points of its own for the field's response): 12 s on 4 vCPUs (Intel Xeon).", "Our DFT code, RPA@r²SCAN dielectric matrix at one q-point with its ground state (4 atoms, 18 k-points, 408 empty bands, 150 eV screening cutoff): 4 s on 4 vCPUs (AMD EPYC).", "Our DFT code, DD-RSH-CAM single point (4 atoms, 245 k-points): 9 s on 16 vCPUs (AMD EPYC).", "Our DFT code, r²SCAN single point (4 atoms, 245 k-points): 5 s on 4 vCPUs (AMD EPYC).", "Our DFT code, HSE06 single point (4 atoms, 245 k-points): 9 s on 16 vCPUs (AMD EPYC).", "Our DFT code, r²SCAN single point with band energies (4 atoms, 486 k-points, bands at 4 k-points): 3 s on 4 vCPUs (AMD EPYC).", "Our DFT code, r²SCAN DFPT Γ-point phonons, permittivity and Born charges with their ground state (4 atoms, 486 k-points, further k-points of its own for the field's response): 17 s on 4 vCPUs (AMD EPYC).", "pydefect, finite-size charge corrections, 14 runs: 2 to 3 s each on 4 vCPUs, summing to 34 s.", "Its runs, timed or not, include those on the perfect crystal, and the semilocal search for the defect's structures."]}}